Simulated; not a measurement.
{"formula": "YbS", "space_group": "Fm-3m", "property": "the optical frequencies, with the atoms that move in each", "method": {"name": "lattice dynamics at Γ, starting from the crystal as relaxed in optB88-vdW", "program": "VASP 6.6.1", "run_in": "optB88-vdW", "as_run": ["VASP calculated the vibrations at Γ from displacements in optB88-vdW, for the relaxed crystal."], "in_general": "The harmonic frequencies at the zone centre of the primitive cell are calculated in the ground state's own method and magnetic order, for a metal or an insulator. They leave out the longitudinal shift, anharmonicity and the rest of the zone, so they can't show that a crystal is stable. Against 15 or more crystals' measurements, r²SCAN's and HSE06's highest frequency was typically 2 or 3% off, more if soft. Our DFT code gives the force constants, or VASP the forces on displaced atoms, from which our own scripts take them. The scripts impose the crystal's symmetry and the acoustic sum rule, and find the modes."}, "notes": ["VASP calculated the vibrations at Γ from displacements in optB88-vdW, for the relaxed crystal."], "values": {"lowest_optical_vibration_at_Γ_in_cm⁻¹": 222, "highest_vibration_at_Γ_without_the_longitudinal_shift_in_cm⁻¹": 222}, "structure": {"cell": {"a": 5.565}, "sites": [["Yb", "4a", 0, 0, 0], ["S", "4b", 0.5, 0.5, 0.5]], "relaxed_in": "optB88-vdW", "starting_structure": "a measured one from the Crystallography Open Database"}, "notes_on_the_results": {"notes": ["Optical vibrations at Γ in cm⁻¹: 222 (×3). Its kinetic energy is 84% S and 16% Yb.", "Each element's frequency in cm⁻¹, if one of its atoms moved in every primitive cell, all in step, with the other atoms held, as a root mean square over sites and directions: Yb 88 and S 204. That leaves out the forces between an atom and its own copies, the nearest 3.9 Å away, so an atom that moved alone could be far faster. The root mean square of all the frequencies at Γ, with the three acoustic ones as zero, is 157 cm⁻¹."]}, "run_times": {"this_calculation": ["VASP, optB88-vdW forces in one displaced cell for Γ phonons, 2 runs (2 atoms, 17×17×17 k-mesh): 2.1 to 2.2 min each on 16 vCPUs (AMD EPYC)."]}}